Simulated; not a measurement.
{"formula": "La3Au4Sn2", "space_group": "C2/m", "property": "Mössbauer parameters", "of": {"nucleus": "119Sn"}, "method": {"name": "r²SCAN", "program": "dft", "known_error": "In our tests its isomer shifts missed 27 measured ones by 0.12 mm/s on average, and its splittings were typically a quarter off, and too large for tin(II)."}, "notes": ["The parameters are for atoms at rest. Velocities are for the γ ray of 23.87 keV. The splitting has the sign of eQVzz, for the excited level's tabulated quadrupole moment Q of −132 mb (Stone, IAEA, INDC(NDS)-0833, 2021).", "The isomer shift is against CaSnO₃ or SnO₂, from the density at the nucleus by a straight line that is fitted to the measured shifts of 27 sites. How well it ranks similar crystals hasn't been tested.", "Spin–orbit coupling is left out, which can move the gradients at and beside Au and Sn. In our tests it moved some heavy elements' by next to nothing, and Bi's in Bi₂Se₃ by over half."], "values": {"sites": {"Sn": {"isomer_shift_mm_per_s": 1.82, "quadrupole_splitting_mm_per_s": -0.58, "Vzz_1e21_V_per_m2": 6.81, "asymmetry": 0.45, "Vzz_axis": "at 56° to its shortest bond (to Au)"}}}, "structure": {"cell": {"a": 11.441, "b": 4.728, "c": 9.212, "beta": 112.9}, "sites": [["La", "2a", 0, 0, 0], ["La", "4i", 0.3517, 0, 0.3172], ["Au", "4i", 0.0821, 0, 0.4169], ["Au", "4i", 0.2828, 0, 0.9469], ["Sn", "4i", 0.365, 0, 0.7025]], "relaxed_in": "r²SCAN", "starting_structure": "a calculated one from the Alexandria database"}, "ground_state": {"method": "r²SCAN", "program": "dft", "energy_above_hull_meV_per_atom": 15, "magnetic_order": "none"}, "notes_on_the_results": {"notes": ["By Löwdin's projections, Sn's valence shell holds 1.45 s and 3.25 p electrons, of which the p orbital along the axis of Vzz holds 1.06 electrons, and the two across it 1.10 each on average. These counts move charge from anions to cations, so they compare only between sites with like neighbours, and to about 0.03 electron. In our tests an imbalance of under 0.2 electron followed the gradient poorly. In a few test crystals an s electron was worth about +3.6 mm/s of shift, and a p electron −0.4."]}, "run_times": {"this_property": ["r²SCAN single point with electric field gradients, 2 runs (9 atoms): 22 s (810 k-points) and 44 s (1,728 k-points) on 16 vCPUs (AMD EPYC).", "r²SCAN single point (9 atoms, 480 k-points): 22 s on 16 vCPUs (AMD EPYC).", "Together these used 23 vCPU-minutes."]}}